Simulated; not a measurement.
{"formula": "C5H11NO", "space_group": "P2_1/c", "property": "orbital make-up of the electronic states", "method": {"name": "r²SCAN+rVV10, with Löwdin's projections of the states", "program": "our DFT code", "known_error": "In our tests on 61 crystals, our DFT code and VASP agreed within 0.05 eV on a centre and 1 point on a share nine times in ten, but another choice of orbitals often changes a share by 10 to 60% of itself, and typically moves a centre by 0.1 eV, or by 0.3 for an early metal's d and 0.7 for a metal's p."}, "notes": ["Our DFT code projects the states on free atoms' orbitals, made orthogonal by Löwdin's method, and our own script averages over energy, so counts and shares are approximate.", "A shell's centre is the mean energy of the middle 80% of its filled states, over all its element's atoms, and its marks are the means around their 10% and 90% points. Its count includes its share of the bonds, so a formally empty shell has one too.", "What a shell has below the lowest energy that is counted, as in the 2s bands of N, O and F, is left out, so its count can be short.", "Energies are from the valence-band top, and states are counted down to −12 eV. A shell may have gaps between its marks, so its centre is a mean and needn't be a level. Weight in a distant band can pull a mark far out, and the centre too.", "The shares of the highest filled and the lowest empty state are means over any states that are degenerate with them. Those within 0.3 eV can differ, since a flatter band nearby can outweigh that state.", "The rest of the states lies in shells that aren't named, such as most elements' outer s, or in no orbital, as between the atoms.", "The remaining notes are on the crystal's structure and ground state.", "In a crystal of molecules, the gap in r²SCAN+rVV10 was typically 35 to 45% narrower than by G₀W₀ in our tests."], "caution": "The crystal's structure or ground state is in some doubt; see the notes after the results.", "structure": {"cell": {"a": 10.807, "b": 5.643, "c": 9.674, "beta": 104.69}, "sites": [["C", "4e", 0.1023, 0.0159, 0.3433], ["C", "4e", 0.1428, 0.2033, 0.4591], ["C", "4e", 0.2466, 0.1321, 0.934], ["C", "4e", 0.2898, 0.5427, 0.5561], ["C", "4e", 0.3822, 0.7289, 0.5311], ["H", "4e", 0.0269, 0.5969, 0.8638], ["H", "4e", 0.0658, 0.0971, 0.2384], ["H", "4e", 0.0594, 0.1903, 0.9657], ["H", "4e", 0.1829, 0.5966, 0.8371], ["H", "4e", 0.177, 0.1171, 0.5634], ["H", "4e", 0.2105, 0.0355, 0.8336], ["H", "4e", 0.2069, 0.6365, 0.5759], ["H", "4e", 0.3287, 0.2358, 0.9214], ["H", "4e", 0.3334, 0.0504, 0.1561], ["H", "4e", 0.4058, 0.6372, 0.2335], ["H", "4e", 0.4856, 0.4849, 0.1215], ["O", "4e", 0.4119, 0.7561, 0.9151], ["N", "4e", 0.4274, 0.6197, 0.1375]], "relaxed_in": "r²SCAN+rVV10", "starting_structure": "a measured one from the Crystallography Open Database"}, "values": {"filled_shells": {"C 2p": {"electrons_per_atom": 2.9, "centre_eV": -3.92, "lower_mark_eV": -7.6, "upper_mark_eV": -1.8}, "H 1s": {"electrons_per_atom": 0.7, "centre_eV": -4.55, "lower_mark_eV": -9.3, "upper_mark_eV": -1.7}, "O 2p": {"electrons_per_atom": 4.7, "centre_eV": -2.38, "lower_mark_eV": -6.5, "upper_mark_eV": -0.1}, "N 2p": {"electrons_per_atom": 4.2, "centre_eV": -4.57, "lower_mark_eV": -8.7, "upper_mark_eV": -0.3}}, "shares_within_0.3_eV_of_the_valence_band_top_percent": {"O 2p": 63, "N 2p": 23, "C 2p": 11, "H 1s": 2, "the rest": 2}, "shares_within_0.3_eV_of_the_conduction_band_bottom_percent": {"C 2p": 45, "O 2p": 15, "H 1s": 15, "N 2p": 13, "the rest": 12}, "shares_of_the_highest_filled_state_percent": {"O 2p": 73, "C 2p": 14, "N 2p": 10, "H 1s": 1, "the rest": 2}, "shares_of_the_lowest_empty_state_percent": {"C 2p": 44, "H 1s": 16, "O 2p": 15, "N 2p": 12, "the rest": 13}}, "ground_state": {"method": "r²SCAN+rVV10", "program": "our DFT code", "energy_above_hull_meV_per_atom": 50, "magnetic_order": "none"}, "notes_on_the_results": {"notes": ["The remaining notes are on the crystal's structure and ground state.", "Its volume ends 7% smaller than in the measured structure from which it began. The calculation leaves out thermal and zero-point expansion.", "Learned potentials relaxed some other structures of this formula and put them higher, and DFT didn't calculate them, so one may still be lower."]}, "run_times": {"this_property": ["Our DFT code, r²SCAN+rVV10 single point with density of states (72 atoms, 45 k-points, 360-point k-mesh for the density of states): 1.8 min on 16 vCPUs (Intel Xeon)."]}}